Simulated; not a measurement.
{"formula": "Mg3Fe3(AsO4)4", "space_group": "P2_1/c", "property": "relaxed structure and formation energy", "method": {"name": "r²SCAN+U (U = 2.5 eV on Fe)", "program": "dft", "known_error": "On oxides and halides with a U in our tests, it missed measured formation enthalpies by 0.03 eV per atom and volumes by 1% on average. Its competing phases and elements may have used any of our builds. Put on one zero, their energies agreed within 0.13 meV per atom in nine of ten, but about one magnetic run in fifty ended in another state."}, "notes": ["A learned potential took the relaxation's first steps, and DFT finished it. No distortion of lower symmetry was looked for, except any that an order of spins or orbitals brings, so the crystal may be unstable against one.", "The hull is built from a list of measured and predicted phases of these elements, in the same method. Most of those were relaxed by a learned potential and then loosely by DFT, which in a few left the potential's cell as it was.", "The energies of the metals with a U, and of O₂, F₂ and Cl₂, each have a shift that is fitted to measured formation enthalpies.", "A label such as Mg1 counts that element's sites, in the structure's order.", "The formation energy is relative to hcp Mg, Fe's fitted energy, black As (not its usual form) and O₂'s fitted energy.", "Its gap is called direct or indirect in the zone of the magnetic cell, which is twice as large as the crystal's primitive cell and folds its bands.", "In our tests on oxides, the gap in r²SCAN with a U missed measured ones by 0.5 eV on average, and was about as often too wide as too narrow.", "r²SCAN+U can choose the wrong magnetic order, or give one to a crystal that really has none."], "caution": "Some of these results are doubtful; see the notes after them.", "values": {"formation_energy_eV_per_atom": -1.896, "energy_above_hull_meV_per_atom": 51, "band_gap_eV": 2.2, "gap_is_direct": true, "least_direct_gap_eV": 2.2, "density_g_per_cm3": 4.08, "volume_Å3_per_atom": 12.45, "magnetic_order": "antiferromagnetic", "kind_of_order_is_decided_in_this_method": true, "net_moment_μB_per_formula_unit": 0.0, "dimensions_of_bonding": 3, "is_polar": false, "nearest_neighbours_Å": {"As–O": 1.65, "Mg–O": 1.94, "Fe–O": 2.0}, "neighbours": {"Mg1": "6 O (2 at 1.99, 2 at 2.06 and 2 at 2.20 Å) [MgO₆ octahedron, uneven bonds, angles 83 to 97°]", "Mg2": "5 O at 1.94 to 2.25 Å", "Fe1": "4 O (2 at 2.02 and 2 at 2.04 Å) [FeO₄ square, angles 81 to 99°]", "Fe2": "6 O (5 at 2.00 to 2.16 and 1 at 2.75 Å) [2 more O at 3.20 to 3.25 Å]", "As1 and As2": "4 O at 1.65 to 1.75 Å [AsO₄ tetrahedron, angles 101 to 116°]", "O1, O3, O4 and O5": "1 As at 1.68 to 1.73 Å, 1 Fe at 2.00 to 2.11 Å and 1 Mg at 2.05 to 2.20 Å", "O2 and O6": "1 As at 1.65 Å and 1 Mg at 1.94 to 1.99 Å", "O7": "1 As at 1.75 Å, 2 Fe at 2.04 and 2.16 Å and 1 Mg at 2.11 Å", "O8": "1 As at 1.70 Å, 2 Fe at 2.02 and 2.75 Å and 1 Mg at 2.25 Å"}, "shortest_distances_of_other_pairs_Å": {"Mg–Fe": 3.05, "Fe–As": 3.07, "Fe–Fe": 3.59}, "lowest_mixture_of_other_formulas": [{"formula": "Mg2As2O7", "space_group": "C2/m", "share_of_atoms": 0.317, "formation_energy_eV_per_atom": -2.141, "structure_is_from": "the Materials Project"}, {"formula": "Fe2O3", "space_group": "R-3c", "share_of_atoms": 0.288, "formation_energy_eV_per_atom": -1.703, "structure_is_from": "the Materials Project"}, {"formula": "Mg3(AsO4)2", "space_group": "I-4", "share_of_atoms": 0.25, "formation_energy_eV_per_atom": -2.324, "structure_is_from": "the Materials Project"}, {"formula": "As2O3", "space_group": "P2_1/c", "share_of_atoms": 0.144, "formation_energy_eV_per_atom": -1.354, "structure_is_from": "the Materials Project"}], "energy_above_that_mixture_meV_per_atom": 51}, "structure": {"cell": {"a": 8.408, "b": 5.136, "c": 16.057, "beta": 110.95}, "sites": [["Mg", "2a", 0, 0, 0], ["Mg", "4e", 0.3179, 0.0562, 0.2895], ["Fe", "2d", 0.5, 0, 0.5], ["Fe", "4e", 0.1994, 0.5189, 0.3747], ["As", "4e", 0.0395, 0.0123, 0.6486], ["As", "4e", 0.4154, 0.508, 0.6049], ["O", "4e", 0.0127, 0.6901, 0.6251], ["O", "4e", 0.0859, 0.1829, 0.5734], ["O", "4e", 0.1519, 0.6049, 0.8424], ["O", "4e", 0.1908, 0.092, 0.7487], ["O", "4e", 0.2479, 0.5708, 0.5122], ["O", "4e", 0.3947, 0.5918, 0.6995], ["O", "4e", 0.427, 0.2154, 0.9048], ["O", "4e", 0.4927, 0.7121, 0.893]], "relaxed_in": "r²SCAN+U (U = 2.5 eV on Fe)", "before_relaxation": {"source": "a calculated one from the Materials Project", "space_group": "P2_1/c", "cell": {"a": 8.66, "b": 5.236, "c": 16.274, "beta": 111.5}, "sites": [["Mg", "2a", 0, 0, 0], ["Mg", "4e", 0.3164, 0.0595, 0.2892], ["Fe", "2d", 0.5, 0, 0.5], ["Fe", "4e", 0.1979, 0.5103, 0.3749], ["As", "4e", 0.0331, 0.0157, 0.6488], ["As", "4e", 0.4159, 0.5012, 0.6049], ["O", "4e", 0.0104, 0.6922, 0.626], ["O", "4e", 0.0769, 0.1872, 0.5735], ["O", "4e", 0.1581, 0.6055, 0.844], ["O", "4e", 0.1858, 0.095, 0.7497], ["O", "4e", 0.2461, 0.5575, 0.5115], ["O", "4e", 0.3934, 0.5796, 0.6998], ["O", "4e", 0.429, 0.2105, 0.9034], ["O", "4e", 0.4941, 0.704, 0.8936]]}}, "notes_on_the_results": {"notes": ["Through its 6 O, Mg1 shares edges with 2 Fe, and corners with 6 As. Through its 5 O, Mg2 shares edges with 3 Fe, and corners with 5 As. Through its 4 O, Fe1 shares edges with 2 Mg, and corners with 4 Fe (Fe–O–Fe 97 to 125°) and 4 As. Through its 6 O, Fe2 shares edges with 3 Mg and 1 As, and corners with 2 Fe (Fe–O–Fe 97 to 125°) and 4 As. Through its 4 O, As1 shares corners with 4 Mg and 3 Fe. Through its 4 O, As2 shares an edge with 1 Fe, and corners with 4 Mg and 3 Fe.", "No other structure of this formula was found to lie lower.", "Occupations of the d shells' natural orbitals, out of 1 for each spin, with U = 2.5 eV on Fe: Fe1, majority 1.00 × 3, 0.99, 0.98 and minority 0.95, 0.16, 0.05, 0.03, 0.02; Fe2, majority 1.00 × 3, 0.99 × 2 and minority 0.99, 0.10, 0.07, 0.05, 0.04.", "The electrons with a U may settle in several states, and this is the lowest that a search found in this cell."]}, "run_times": {"relaxation_and_ground_state": ["The learned potential PET-OMat, first guess at the structure, which DFT may not use (52 atoms): 9 s on 4 vCPUs (Intel Xeon).", "r²SCAN+U single point, 9 runs: from 45 s (52 atoms, 12 k-points, spin-polarised, light settings) to 4.0 min (52 atoms, 18 k-points, spin-polarised) on 4 vCPUs, summing to 22 min.", "r²SCAN+U single point, 23 runs (spin-polarised): from 18 s (52 atoms, 12 k-points, light settings) to 5.3 min (104 atoms, 36 k-points) on 16 vCPUs, summing to 21 min.", "r²SCAN+U single point (104 atoms, 6 k-points, spin-polarised, light settings): 5 s on one H100 GPU.", "r²SCAN+U search for the lowest filling of the orbitals, 2 runs (spin-polarised, light settings): 2.9 min (104 atoms, 4 k-points) and 8.3 min (52 atoms, 6 k-points) on 16 vCPUs (AMD EPYC).", "r²SCAN+U relaxation (52 atoms, 18 k-points, spin-polarised, 7 steps): 2.2 min on 16 vCPUs (AMD EPYC).", "r²SCAN+U single point with band energies, 2 runs (104 atoms, 36 k-points, spin-polarised): 7.5 min (bands at 22 k-points) and 7.7 min (bands at 29 k-points) on 16 vCPUs (AMD EPYC).", "Together these used 15 vCPU-hours and 5 s of an H100."]}}